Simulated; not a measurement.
{"formula": "NaV2O5", "space_group": "Pmmn", "property": "electric field gradients and quadrupole couplings", "method": {"name": "r²SCAN+U (U = 1 eV on V)", "program": "dft", "known_error": "In our tests on 74 crystals, none a known magnet or with a U, 83 quadrupole couplings lay typically 10% from the measured ones, but small ones can be far off, and in four salts with nearly degenerate d orbitals Fe's Mössbauer splittings were mostly 1.6 to 3 times too large."}, "notes": ["The gradients are for atoms at rest. Vzz is the tensor's principal value of largest size. A coupling is the size of eQVzz/h, for the isotope's tabulated quadrupole moment Q (Stone, IAEA, INDC(NDS)-0833, 2021). A site's number counts its element's sites in the structure's order.", "The gradients are those of the magnetic state, whose order, uneven filling of the orbitals or slight distortion can give a site a gradient or an asymmetry that the structure's symmetry forbids. Where it makes a site's atoms differ, the largest is given. An NQR line leaves out the hyperfine field of that order, which would split it.", "The remaining notes are on the crystal's structure and ground state.", "r²SCAN+U can choose the wrong magnetic order, or give one to a crystal that really has none.", "A U can give moments to a compound with one d electron that really has none, as it does the metal SrVO₃, and VO₂, whose ions really pair."], "caution": "Some of these results are doubtful; see the notes after them.", "values": {"sites": {"Na": {"Vzz_1e21_V_per_m2": -0.65, "asymmetry": 0.64, "Vzz_axis": "along a", "isotope": "23Na", "quadrupole_coupling_size_MHz": 1.64, "highest_NQR_line_MHz": 0.874}, "V": {"Vzz_1e21_V_per_m2": 5.25, "asymmetry": 0.54, "isotope": "51V", "quadrupole_coupling_size_MHz": 6.61, "highest_NQR_line_MHz": 1.37}, "O1": {"Vzz_1e21_V_per_m2": -4.4, "asymmetry": 0.04, "isotope": "17O", "quadrupole_coupling_size_MHz": 2.72, "highest_NQR_line_MHz": 0.817}, "O2": {"Vzz_1e21_V_per_m2": 3.48, "asymmetry": 0.93, "isotope": "17O", "quadrupole_coupling_size_MHz": 2.15, "highest_NQR_line_MHz": 0.576}, "O3": {"Vzz_1e21_V_per_m2": -0.85, "asymmetry": 0.55, "isotope": "17O", "quadrupole_coupling_size_MHz": 0.526, "highest_NQR_line_MHz": 0.15}}}, "structure": {"origin_choice": 2, "cell": {"a": 3.591, "b": 11.263, "c": 4.814}, "sites": [["Na", "2a", 0.25, 0.25, 0.1385], ["V", "4e", 0.25, 0.5989, 0.3915], ["O", "2b", 0.25, 0.75, 0.519], ["O", "4e", 0.25, 0.0721, 0.4863], ["O", "4e", 0.25, 0.6162, 0.0596]], "relaxed_in": "r²SCAN+U (U = 1 eV on V)", "starting_structure": "a measured one from the Crystallography Open Database"}, "ground_state": {"method": "r²SCAN+U", "program": "dft", "energy_above_hull_meV_per_atom": 0, "magnetic_order": "antiferromagnetic"}, "notes_on_the_results": {"notes": ["Where the asymmetry is near 1, Vzz's sign and axis say little."]}, "run_times": {"this_property": ["r²SCAN+U single point with electric field gradients (32 atoms, 108 k-points, spin-polarised): 47 s on 16 vCPUs (AMD EPYC)."]}}